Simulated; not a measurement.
{"formula": "GeS", "space_group": "Imm2", "property": "band gap under pressure", "method": {"name": "r²SCAN+rVV10, from cells of slightly less and more volume with the shape and atoms relaxed, at 0 K", "program": "dft", "known_error": "In our tests of r²SCAN on nine mostly stiff crystals without moments, the gap's dE/d ln V was on average 1.0 eV from the measured one and its dE/dP 7 meV per GPa, though a soft crystal's error per GPa can be many times that."}, "notes": ["Its molecules, chains or layers are only weakly bound to one another, so the modulus, and any slope per GPa, is rough."], "caution": "Some of these results are doubtful; see the notes after them.", "structure": {"cell": {"a": 3.564, "b": 12.023, "c": 4.46}, "sites": [["Ge", "4d", 0, 0.1433, 0], ["S", "4d", 0, 0.3379, 0.136]], "relaxed_in": "r²SCAN+rVV10", "starting_structure": "a calculated one from the Alexandria database"}, "values": {"gap_slope_with_pressure_meV_per_GPa": null, "gap_slope_with_log_volume_eV": null, "least_direct_gap_slope_with_log_volume_eV": 0.61, "hydrostatic_bulk_modulus_GPa": 13.3}, "measured": ["Measured on GeS (alpha-SnS type, Pnma): bulk modulus 40.7 GPa."], "ground_state": {"method": "r²SCAN+rVV10", "program": "dft", "energy_above_hull_meV_per_atom": 80, "band_gap_eV": 0.46, "magnetic_order": "none"}, "notes_on_the_results": {"notes": ["With 2% less and more volume (steps of 0.02 in ln V), and the shape and atoms relaxed, the pressure changes by +0.29 and −0.25 GPa, which is a bulk modulus of 13.3 GPa. Each 1% of volume changes a by −0.10%, b by 0.53% and c by 0.56%.", "The r²SCAN+rVV10 gap changes by −151 meV when squeezed and by +89 meV when stretched. Those make no single slope, as the top of the valence bands moves to another k-point when squeezed. The squeezed side alone gives a dE/d ln V of 7.53 eV and the stretched side 4.45, and neither counts as a result.", "The least direct gap changes by −9 meV when squeezed and by +15 meV when stretched, so its dE/d ln V is 0.61 eV and its dE/dP is −45.9 meV per GPa. The two sides differ, so that slope is rough.", "In this method a strain lowers the structure's energy, so it is mechanically unstable, and these results are for it with its symmetry kept.", "A slope of under 1 eV in the volume is within the method's error, so even its sign is unsure.", "The remaining notes are on the crystal's structure and ground state.", "Another structure of this formula, a measured one (COD 2107064) in space group Pnma, lies 60 meV per atom below the crystal.", "In r²SCAN+rVV10, a gap as narrow as this crystal's is often half the real one, or less."]}, "run_times": {"this_property": ["r²SCAN+rVV10 relaxation in a fixed cell, 6 runs (4 atoms, 405 k-points): from 14 s (1 step) to 35 s (4 steps) on 4 vCPUs (Intel Xeon), summing to 2.4 min.", "r²SCAN+rVV10 single point with band energies, 3 runs (4 atoms, 240 k-points, bands at 61 k-points): 12 s each on 4 vCPUs (Intel Xeon), summing to 36 s.", "Together these used 12 vCPU-minutes."]}}